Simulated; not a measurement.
{"formula": "ZnSnAs2", "space_group": "I-42d", "property": "the elastic constants, and the bulk, shear and Young's moduli", "method": {"name": "small strains, starting from the crystal as relaxed in SCAN", "program": "VASP 6.6.1", "run_in": "SCAN", "as_run": ["VASP strained the relaxed crystal, in SCAN."], "in_general": "The cell is strained slightly along each independent direction, its atoms are relaxed, and the elastic constants are read from the stresses, in the ground state's own method and magnetic order. The moduli are Hill's means for a dense polycrystal at 0 K. They say how a perfect crystal gives at first, and nothing of when it yields or breaks. Our DFT code, VASP or ABINIT gives the forces and stresses, and our own scripts fit the constants to them. Outside our DFT code they also relax the atoms, and they correct VASP's stress for its cutoff."}, "notes": ["VASP strained the relaxed crystal, in SCAN."], "structure": {"cell": {"a": 5.849, "c": 11.746}, "sites": [["Zn", "4a", 0, 0, 0], ["Sn", "4b", 0, 0, 0.5], ["As", "8d", 0.2247, 0.25, 0.125]], "relaxed_in": "SCAN", "starting_structure": "a measured one from the Crystallography Open Database"}, "values": {"bulk_modulus_in_GPa": 62, "shear_modulus_in_GPa": 36, "Young's_modulus_in_GPa": 90}, "notes_on_the_results": {"notes": ["Elastic constants in GPa (atoms relaxed under strains of about 1%, x along a and y in the plane of a and b): C₁₁ = 93.3, C₁₂ = 46.8, C₁₃ = 46.2, C₃₃ = 95.3, C₄₄ = 46.7, C₆₆ = 46.3.", "A polycrystal, by Hill's mean: bulk modulus 62.2 GPa, shear modulus 35.6 GPa, Young's modulus 89.6 GPa, Poisson's ratio 0.26."]}, "run_times": {"this_calculation": ["The learned potential PET-OMat, finite-difference Hessian to precondition DFT's relaxation, 4 runs (8 atoms): 10 to 11 s each on 4 vCPUs (AMD EPYC), summing to 41 s.", "VASP, SCAN relaxation in a fixed cell for the elastic constants, 4 runs (8 atoms, 12×12×12 k-mesh): from 17 min (2 steps) to 89 min (6 steps) on 32 vCPUs, summing to 3.4 h.", "Together these used 110 vCPU-hours."]}}